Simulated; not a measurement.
{"formula": "Na2In2SeS3", "space_group": "C2", "property": "band gap under pressure", "method": {"name": "r²SCAN+rVV10, from cells of slightly less and more volume with the shape and atoms relaxed, at 0 K", "program": "dft", "known_error": "In our tests of r²SCAN on nine mostly stiff crystals without moments, the gap's dE/d ln V was on average 1.0 eV from the measured one and its dE/dP 7 meV per GPa, though a soft crystal's error per GPa can be many times that."}, "notes": ["The remaining notes are on the crystal's structure and ground state.", "The gap in r²SCAN+rVV10 is typically 20 to 30% too narrow, by our tests."], "caution": "Some of these results are doubtful; see the notes after them.", "values": {"gap_slope_with_pressure_meV_per_GPa": null, "gap_slope_with_log_volume_eV": null, "least_direct_gap_slope_with_log_volume_eV": null, "hydrostatic_bulk_modulus_GPa": 20.1}, "structure": {"cell": {"a": 11.666, "b": 6.586, "c": 6.65, "beta": 123.8}, "sites": [["Na", "4c", 0.1364, 0, 0.8763], ["In", "4c", 0.1269, 0.4844, 0.3811], ["Se", "2a", 0, 0.7098, 0], ["S", "2b", 0, 0.2723, 0.5], ["S", "4c", 0.2496, 0.2351, 0.2894]], "relaxed_in": "r²SCAN+rVV10", "starting_structure": "a calculated one from the Open Quantum Materials Database"}, "ground_state": {"method": "r²SCAN+rVV10", "program": "dft", "energy_above_hull_meV_per_atom": 62, "band_gap_eV": 2.3, "magnetic_order": "none"}, "notes_on_the_results": {"notes": ["With 2% less and more volume (steps of 0.02 in ln V), and the shape and atoms relaxed, the pressure changes by +0.40 and −0.40 GPa, which is a bulk modulus of 20.1 GPa. Each 1% of volume changes a by 0.95%, b by −0.24% and c by −0.24%, and the angles too.", "The r²SCAN+rVV10 gap changes by −10 meV when squeezed and by −1 meV when stretched. Those make no single slope. The squeezed side alone gives a dE/d ln V of 0.48 eV and the stretched side −0.04, and neither counts as a result.", "The least direct gap changes by −10 meV when squeezed and by −1 meV when stretched. Those make no single slope. The squeezed side alone gives a dE/d ln V of 0.48 eV and the stretched side −0.04, and neither counts as a result."]}, "run_times": {"this_property": ["r²SCAN+rVV10 relaxation in a fixed cell, 9 runs (8 atoms, 200 k-points): from 15 s (1 step) to 32 s (4 steps) on 16 vCPUs (Intel Xeon), summing to 3.2 min.", "r²SCAN+rVV10 single point with band energies, 3 runs (8 atoms, 48 k-points): from 15 s (bands at 48 k-points) to 16 s (bands at 54 k-points) on 4 vCPUs (Intel Xeon), summing to 47 s.", "Together these used 55 vCPU-minutes."]}}